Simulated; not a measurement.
{"material": "amorphous SiO₂/largely crystalline HfO₂ with an oxide layer of 50% P and 50% Y", "family": "dipole layers between amorphous silica and largely crystalline hafnia", "design": {"dopant": "P", "codopant": "Y", "share": 50}, "added_cations_1e14_per_cm2": {"P": 3.63, "Y": 3.63}, "method": "Learned potentials made this structure. NEP89 quenched the two films, and PET-MAD relaxed them, and then, with every mass set to 25 u, melted the middle of the stack at 5000 K, held it at 3200 K for 4.5 ps, cooled it to 1400 K in 9 ps and then to 100 K, and relaxed it. r²SCAN at 500 eV (PAW, Γ point, dipole correction) then relaxed it for up to 12 steps, towards 0.12 eV/Å. Atoms tagged 0 stayed where the potentials put them, and those tagged 2 moved as one body. A threshold shift is the vacuum step of a blank, which is the same stack with a layer of HfO₂, less this stack's. In trials with P alone, no chain of bonds joined the silica to the hafnia in 3 of 16 cells. The shift of such a cell is that of two separate faces with the oxide between them, and not of a bonded gate stack.", "check_against_measurements": "This method missed its check: for six elements, differences between mean shifts were 0.32 V off, where 0.25 was allowed and predicting no change gives 0.44. That supports a large change's direction, and not its size. The other quantities are unchecked. No measured shift was compared for P. Measured with Y alone, in other stacks: −0.14 V for 0.1 nm of its oxide, and −0.22 V for 0.7 nm (Zheng et al., IEEE Transactions on Electron Devices, 2022).", "limits": "There is no silicon channel, gate metal or fixed charge, and the layer was put at the interface by hand. The potentials have no explicit long-range electrostatics. PET-MAD's energies favour large dipoles more than r²SCAN's do, so it probably exaggerates differences between layers. The slab's free faces can set its gap.", "note": "This is one small glass. Its step scatters by about 0.8 V from glass to glass, so only the mean of many is a prediction. A state's shares are as the DFT code divides it among the atoms, and another division would give other shares.", "caution": "Some of these results are doubtful; see the notes after them.", "zero_of_the_shifts": "The blank only adds HfO₂ to HfO₂, which should shift nothing, yet its vacuum step lies 0.26 ± 0.05 V from that of the stack with no layer, for an unknown cause. So the zero of these shifts is unsure by about that much, and those from the blank were mostly more negative than the measured ones.", "threshold_shift_of_all_cells_V": {"mean": -0.352, "standard_error": 0.103, "cells": 126, "mean_from_the_stack_with_no_layer": -0.091}, "r2SCAN": {"vacuum_step_hafnia_less_silica_eV": -0.275, "slab_gap_eV": 4.101, "highest_filled_state_shares": {"O": 0.95, "Si": 0.0, "Hf": 0.05, "P": 0.0, "Y": 0.0}, "lowest_empty_state_shares": {"O": 0.43, "Si": 0.0, "Hf": 0.55, "P": 0.0, "Y": 0.01}, "threshold_shift_V": -1.348, "largest_force_left_eV_per_angstrom": 0.059, "dopants": {"P": {"effective_coordination_number": 3.91, "oxygen_bond_angstrom": 1.538, "share_of_its_oxygens_on_Si": 0.07, "share_of_its_oxygens_on_Hf": 0.33}, "Y": {"effective_coordination_number": 5.04, "oxygen_bond_angstrom": 2.255, "share_of_its_oxygens_on_Si": 0.16, "share_of_its_oxygens_on_Hf": 0.47}}, "Si_O_Si_bridges": 46, "oxygens_on_one_Si": 4, "O_O_bonds": 0}, "structure_from_the_learned_potentials": {"cell_angstrom": [10.5, 10.5, 30.0], "elements": "O Si O Si O O O Si Si Si Si O O O O O O O Si O O O O O O O O Si Si O O O Si Si Si Si O O O O O Si O Si Si O O Si O O O Si Si Si O O Si O O O O O O O O O O Si Si O O Si O O O O Hf O Hf O Hf O O O O O O O Hf O O O O Hf O Hf Hf Hf Hf Hf O O O O O O O O Hf Hf O O O O O O O O Hf Hf O O Hf O Hf O O Hf O Hf O Hf O O Hf O Hf O Hf Hf O Hf O O P O P O Y O Y O O O O O Y P P Y O O O O O O O O", "tags": "111000110111011110001100110111010010110011110001111000000001000001000001122112111111121221121221221122221211112111222112122222222112112122121122111111111111111111111111", "positions_angstrom": [[8.326, 5.569, 12.379], [2.151, 1.713, 12.365], [6.388, 2.657, 9.663], [8.991, 2.382, 6.522], [5.299, 9.043, 7.421], [9.316, 6.219, 5.436], [10.336, 0.343, 15.265], [7.996, 1.644, 11.848], [4.609, 7.704, 8.004], [2.025, 4.601, 11.516], [5.526, 2.52, 11.03], [8.742, 1.086, 13.146], [9.418, 9.768, 7.784], [8.138, 8.886, 11.803], [7.22, 5.286, 10.033], [2.896, 5.983, 11.524], [4.361, 5.158, 9.672], [3.86, 3.095, 8.309], [1.38, 1.75, 6.881], [6.755, 5.609, 5.428], [2.547, 3.323, 12.406], [4.398, 7.666, 9.63], [10.026, 8.776, 5.435], [5.055, 3.831, 6.17], [5.785, 3.976, 11.78], [8.273, 3.25, 11.684], [8.08, 2.36, 7.876], [4.304, 6.419, 10.727], [9.84, 5.855, 11.604], [10.226, 7.291, 12.172], [10.437, 7.407, 7.634], [6.358, 1.435, 11.948], [5.292, 5.45, 6.102], [2.692, 6.386, 6.453], [2.915, 1.273, 9.593], [8.342, 5.941, 9.062], [5.409, 6.756, 11.825], [9.683, 5.72, 9.996], [0.071, 2.704, 6.794], [8.96, 0.892, 5.818], [1.99, 4.108, 9.946], [10.203, 0.529, 13.685], [0.504, 4.84, 12.063], [9.726, 8.774, 11.659], [9.948, 10.167, 6.285], [8.339, 5.241, 7.621], [8.464, 3.611, 5.603], [7.468, 1.574, 9.122], [8.434, 1.102, 10.354], [10.495, 9.765, 12.682], [4.046, 2.08, 10.609], [4.161, 2.634, 6.787], [5.199, 0.071, 7.936], [8.218, 5.172, 6.002], [0.951, 0.298, 6.283], [2.693, 2.35, 6.116], [10.4, 7.28, 6.003], [2.547, 5.174, 7.546], [3.906, 0.121, 8.914], [10.213, 8.813, 10.079], [8.208, 7.57, 8.903], [5.4, 6.366, 7.469], [3.919, 6.022, 5.419], [6.625, 0.3, 8.644], [1.715, 1.569, 8.444], [1.944, 1.014, 10.9], [4.995, 1.237, 6.81], [9.597, 8.398, 8.633], [3.162, 4.442, 8.874], [3.12, 7.67, 7.347], [1.366, 6.71, 5.601], [7.296, 4.533, 11.471], [2.755, 9.044, 13.993], [1.724, 9.718, 24.577], [1.724, 6.22, 24.581], [2.331, 2.612, 17.216], [1.266, 2.814, 18.999], [1.722, 2.717, 24.577], [4.079, 8.049, 20.408], [2.113, 7.884, 20.014], [4.268, 0.804, 20.362], [10.421, 4.338, 18.559], [7.672, 1.418, 19.855], [0.17, 6.198, 20.993], [2.408, 4.161, 19.923], [4.129, 4.47, 22.568], [4.964, 1.394, 18.555], [9.378, 4.475, 22.566], [2.874, 7.968, 24.153], [5.248, 9.653, 20.966], [0.2, 9.786, 20.998], [9.382, 7.967, 22.568], [1.116, 7.979, 15.617], [2.871, 0.968, 24.15], [6.649, 0.97, 22.764], [10.265, 10.02, 17.18], [0.288, 9.718, 23.048], [5.539, 6.219, 23.052], [2.586, 8.044, 17.896], [10.424, 8.02, 20.048], [9.375, 0.974, 22.565], [1.404, 4.47, 22.763], [9.415, 9.722, 24.516], [9.413, 2.722, 24.517], [5.211, 6.28, 20.898], [9.416, 6.219, 24.523], [4.354, 7.124, 18.681], [5.211, 4.368, 18.745], [9.48, 0.762, 20.167], [4.209, 4.508, 20.421], [6.653, 4.471, 22.762], [0.455, 7.984, 18.069], [1.79, 9.993, 17.332], [3.783, 0.379, 15.55], [4.125, 0.969, 22.567], [6.976, 6.219, 24.58], [4.166, 9.72, 24.525], [2.503, 1.318, 19.619], [3.272, 0.812, 17.504], [8.12, 0.97, 24.149], [3.75, 9.651, 18.906], [4.166, 6.217, 24.521], [8.125, 7.969, 24.152], [1.408, 7.969, 22.761], [2.871, 4.467, 24.151], [6.972, 2.721, 24.578], [6.656, 7.968, 22.763], [5.535, 2.721, 23.051], [6.974, 9.718, 24.578], [6.512, 2.727, 18.944], [9.028, 6.497, 19.153], [5.536, 9.718, 23.052], [6.941, 5.153, 16.593], [9.256, 9.562, 19.006], [0.286, 2.72, 23.048], [0.071, 4.913, 15.73], [8.123, 4.47, 24.151], [1.4, 0.969, 22.761], [9.448, 4.72, 20.322], [0.288, 6.22, 23.052], [10.408, 2.728, 20.694], [0.01, 6.022, 17.423], [4.13, 7.975, 22.57], [4.162, 2.719, 24.52], [6.27, 3.878, 15.962], [2.723, 6.416, 14.444], [3.789, 10.253, 14.163], [3.591, 8.064, 16.098], [2.572, 4.598, 15.876], [6.66, 2.715, 16.914], [8.581, 5.318, 14.836], [7.386, 7.524, 14.74], [0.803, 1.652, 13.224], [7.606, 4.314, 19.707], [5.174, 2.687, 20.828], [10.376, 1.264, 18.362], [6.463, 8.266, 12.875], [7.834, 7.973, 16.183], [2.496, 7.795, 15.039], [6.529, 6.174, 18.617], [2.053, 5.993, 17.407], [8.53, 9.309, 16.205], [6.745, 7.858, 17.209], [4.758, 4.026, 15.783], [7.057, 3.746, 14.64], [8.937, 6.87, 16.397], [3.313, 0.846, 13.163], [5.138, 9.756, 13.741]]}, "structure_after_r2SCAN": {"cell_angstrom": [10.5, 10.5, 30.0], "elements": "O Si O Si O O O Si Si Si Si O O O O O O O Si O O O O O O O O Si Si O O O Si Si Si Si O O O O O Si O Si Si O O Si O O O Si Si Si O O Si O O O O O O O O O O Si Si O O Si O O O O Hf O Hf O Hf O O O O O O O Hf O O O O Hf O Hf Hf Hf Hf Hf O O O O O O O O Hf Hf O O O O O O O O Hf Hf O O Hf O Hf O O Hf O Hf O Hf O O Hf O Hf O Hf Hf O Hf O O P O P O Y O Y O O O O O Y P P Y O O O O O O O O", "tags": "111000110111011110001100110111010010110011110001111000000001000001000001122112111111121221121221221122221211112111222112122222222112112122121122111111111111111111111111", "positions_angstrom": [[8.284, 5.598, 12.293], [2.084, 1.752, 12.313], [6.342, 2.656, 9.617], [8.991, 2.382, 6.522], [5.299, 9.043, 7.421], [9.316, 6.219, 5.436], [10.241, 0.366, 15.163], [7.948, 1.673, 11.813], [4.609, 7.704, 8.004], [2.001, 4.638, 11.493], [5.486, 2.53, 10.991], [8.68, 1.096, 13.097], [9.418, 9.768, 7.784], [8.147, 8.942, 11.695], [7.192, 5.278, 9.976], [2.876, 6.015, 11.452], [4.369, 5.162, 9.639], [3.86, 3.095, 8.309], [1.38, 1.75, 6.881], [6.755, 5.609, 5.428], [2.51, 3.356, 12.388], [4.395, 7.68, 9.622], [10.026, 8.776, 5.435], [5.055, 3.831, 6.17], [5.73, 3.987, 11.719], [8.217, 3.279, 11.661], [8.08, 2.36, 7.876], [4.298, 6.413, 10.693], [9.816, 5.881, 11.579], [10.19, 7.318, 12.144], [10.437, 7.407, 7.634], [6.318, 1.438, 11.889], [5.292, 5.45, 6.102], [2.692, 6.386, 6.453], [2.901, 1.266, 9.587], [8.342, 5.941, 9.062], [5.444, 6.692, 11.757], [9.684, 5.72, 9.974], [0.071, 2.704, 6.794], [8.96, 0.892, 5.818], [1.979, 4.121, 9.932], [10.15, 0.568, 13.6], [0.484, 4.874, 12.037], [9.731, 8.802, 11.61], [9.948, 10.167, 6.285], [8.339, 5.241, 7.621], [8.464, 3.611, 5.603], [7.448, 1.586, 9.111], [8.426, 1.144, 10.331], [10.493, 9.824, 12.596], [4.002, 2.093, 10.59], [4.161, 2.634, 6.787], [5.199, 0.071, 7.936], [8.218, 5.172, 6.002], [0.951, 0.298, 6.283], [2.693, 2.35, 6.116], [10.4, 7.28, 6.003], [2.547, 5.174, 7.546], [3.906, 0.121, 8.914], [10.261, 8.802, 10.047], [8.208, 7.57, 8.903], [5.4, 6.366, 7.469], [3.919, 6.022, 5.419], [6.625, 0.3, 8.644], [1.715, 1.569, 8.444], [1.883, 1.046, 10.856], [4.995, 1.237, 6.81], [9.597, 8.398, 8.633], [3.162, 4.442, 8.874], [3.12, 7.67, 7.347], [1.366, 6.71, 5.601], [7.236, 4.554, 11.424], [2.69, 8.976, 13.728], [1.449, 9.599, 24.281], [1.45, 6.101, 24.285], [2.102, 2.54, 16.945], [1.028, 2.718, 18.733], [1.447, 2.598, 24.281], [3.838, 7.948, 20.117], [1.878, 7.75, 19.71], [4.049, 0.689, 20.085], [10.17, 4.211, 18.291], [7.438, 1.342, 19.56], [-0.075, 6.071, 20.7], [2.154, 4.087, 19.636], [3.854, 4.351, 22.272], [4.756, 1.277, 18.277], [9.104, 4.357, 22.27], [2.6, 7.85, 23.857], [5.025, 9.536, 20.682], [-0.029, 9.675, 20.71], [9.107, 7.849, 22.272], [0.995, 7.955, 15.335], [2.596, 0.849, 23.854], [6.375, 0.852, 22.468], [10.075, 9.924, 16.984], [0.014, 9.599, 22.752], [5.265, 6.101, 22.756], [2.362, 7.957, 17.599], [10.2, 7.906, 19.79], [9.101, 0.856, 22.269], [1.129, 4.351, 22.467], [9.14, 9.603, 24.22], [9.138, 2.603, 24.221], [4.951, 6.16, 20.598], [9.142, 6.101, 24.227], [4.146, 7.058, 18.379], [4.944, 4.263, 18.44], [9.223, 0.656, 19.914], [3.959, 4.389, 20.132], [6.379, 4.352, 22.466], [0.227, 7.895, 17.79], [1.596, 9.897, 17.092], [3.68, 0.237, 15.388], [3.85, 0.85, 22.271], [6.701, 6.1, 24.284], [3.891, 9.602, 24.229], [2.294, 1.242, 19.331], [3.044, 0.746, 17.272], [7.846, 0.851, 23.853], [3.503, 9.565, 18.677], [3.891, 6.098, 24.225], [7.85, 7.85, 23.855], [1.134, 7.85, 22.465], [2.597, 4.348, 23.855], [6.698, 2.603, 24.282], [6.381, 7.849, 22.467], [5.261, 2.602, 22.755], [6.7, 9.599, 24.282], [6.267, 2.637, 18.65], [8.805, 6.387, 18.879], [5.262, 9.6, 22.756], [6.687, 5.081, 16.3], [9.008, 9.456, 18.754], [0.011, 2.601, 22.752], [-0.124, 4.821, 15.5], [7.848, 4.351, 23.855], [1.125, 0.85, 22.465], [9.184, 4.603, 20.044], [0.013, 6.102, 22.756], [10.168, 2.623, 20.429], [-0.193, 5.911, 17.203], [3.856, 7.856, 22.274], [3.888, 2.6, 24.224], [6.043, 3.795, 15.661], [2.542, 6.337, 14.164], [3.699, 10.185, 13.981], [3.452, 7.95, 15.835], [2.347, 4.499, 15.595], [6.43, 2.642, 16.616], [8.389, 5.218, 14.652], [7.218, 7.435, 14.519], [0.728, 1.723, 13.162], [7.345, 4.236, 19.395], [4.942, 2.583, 20.535], [10.169, 1.155, 18.14], [6.432, 8.309, 12.704], [7.678, 7.898, 15.95], [2.366, 7.717, 14.766], [6.271, 6.087, 18.336], [1.837, 5.903, 17.126], [8.388, 9.226, 15.906], [6.596, 7.809, 16.977], [4.54, 3.928, 15.444], [6.867, 3.668, 14.362], [8.763, 6.784, 16.164], [3.226, 0.848, 13.067], [5.055, 9.744, 13.522]]}, "notes_on_the_results": {"known_limit": "The melt's height was fixed by an assumed volume for each oxide, mostly near its crystal's, so the added thickness largely repeats that input, and says little about which volumes suit a glass. Also, the blank's own HfO₂ opens about two Si–O–Si bridges a cell, and leaves about four more oxygens on one Si, so a gain in bridges against the blank needn't mean that a layer makes any. "}, "run_times": ["melt and quench of 2 cells with the learned potential PET-MAD, 64 runs (168 atoms): 2,067 to 4,628 s each on 4 vCPUs (AMD EPYC, Intel Xeon).", "r²SCAN relaxation, 128 runs (168 atoms): 126 to 1,154 s each on 16 vCPUs (AMD EPYC, Intel Xeon).", "HSE06 single point, 4 runs (168 atoms): 426 to 1,003 s each on 16 vCPUs (AMD EPYC, Intel Xeon)."]}